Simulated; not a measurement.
{"title": "Ligand's removal by a reducing agent's fragment, on bare W(110): first AlMe₂Cl monomer dissociates at its bond to Cl; and in this step the two parts join again and leave", "sort": "ligand's removal by a reducing agent's fragment", "process": "Steps of this sort occur in the reducing step of a metal's deposition. These molecules and this surface are one of many combinations that were calculated for comparison, and need not be a working process.", "equation": "Cl* + AlMe₂* → AlMe₂Cl", "notation": "A star marks what is bound to the surface. Me is methyl.", "surface": "bare W(110), carrying the product of AlMe₂Cl → AlMe₂* + Cl*. Its Al atom is bonded to four W of the face's own", "molecules": ["AlMe₂Cl, chlorodimethylaluminium (DMAC)"], "series": [{"series": "on several surfaces: first AlMe₂Cl monomer dissociates at its bond to Cl; and in this step the two parts join again and leave", "what_changes": "the surface", "here": "bare W(110)"}], "method": {"slab": "The slab was cut from the bulk crystal, with 4 atomic layers. The lowest 2 are held at the bulk's places. The cell has r²SCAN+rVV10's own lattice constants. For this record DFT relaxed all but the 32 held atoms of the slab's 74 (AlW₆₄C₂H₆Cl), in a periodic cell of 10.95 by 10.95 Å at 109° (1.13 nm²) that is 25 Å high.", "dft": "Plane-wave PAW DFT in our DFT code, with a cutoff of 510 eV (around which the plane waves fade out), a 3×3 mesh of k-points centred on Γ, Gaussian smearing of 0.2 eV and a dipole correction. Each gas is one molecule in a box, at the same cutoff. Structures were converged on r²SCAN+rVV10's own forces, to 0.03 eV/Å unless a doubt says otherwise, by our optimiser, in which a learned potential only chooses the next point. Each energy is then a single point with a search for lower electronic states, magnetic ones included. The values in rev-vdW-DF2 and RPBE are such single points on r²SCAN+rVV10's structures, and not those methods' own minima or saddles. RPBE has no dispersion term, so can put a state that dispersion binds, as it does a large adsorbed molecule, far too high.", "search": "Paths were searched with the potential PET-MAD (PET-MAD-S 1.6, learned from r²SCAN without spin), with D3(BJ) added. From 1 choice of reacting atoms it relaxed 160 poses with the bonds half made, tried to climb from 8 of them to saddles, and drove the bonds from 20 other starts, and found 20 paths, repeats included. A second learned potential made 123 further searches for saddles. The path that is given began as the second potential's proposal. 2 of the lowest paths were then tried in DFT. The record gives one that runs downhill from the gas if there is one, and otherwise the lowest, preferring those without side reactions. Each saddle has a negative curvature in DFT, and was followed down on both sides. A lower path, or another reaction altogether, may exist.", "zero_point_terms": "They are harmonic, from the vibrations of 16 atoms at and around the reacting bonds, with all the others held. Each is for r²SCAN+rVV10's own states, and needn't suit a method whose value is between others.", "warnings": "The optimiser's points go through the program's interface for dynamics, which can warn of a trajectory's energy whenever the search jumps to an unrelated structure. A real change of electronic state at a given structure shows against its single point, and is then listed as a doubt."}, "known_errors": ["This sort of step hasn't been checked against measurements. Where 17 of our saddles' energies from the gas were set against experiments, mostly for small molecules on silicon and metals, r²SCAN+rVV10 was off by 0.38 eV on average (70% of their mean size), and too low in 16. On the same structures the error was 0.30 eV (55%) in rev-vdW-DF2, 0.28 eV (51%) in RPBE.", "In 97 random steps of this kind, searched with one potential, a second search with twice the tries found a path more than 0.1 eV lower, or one with no barrier, in 16, where barriers averaged 0.9 eV. Three slower ones hadn't ended, and neither search can find a mechanism that wasn't among its routes.", "On our structures, mostly of non-metals, VASP's single points repeated 133 of r²SCAN+rVV10's barriers to 0.008 eV on average (1% of their mean size), and 159 reaction energies to 0.012 eV (1%). A finer k-mesh moved such values by under 0.01 eV on average (under 1%), and by 0.17 eV at most.", "Energies are electronic ones, extrapolated to no smearing, with no zero-point, thermal or entropy terms and no spin–orbit coupling. They hold for this slab and coverage, and the slab's size wasn't varied for this case."], "doubts": ["Some of these results are doubtful; see the notes after them."], "reacting_bonds": {"site_and_mechanism": "from neighbouring sites", "bonds_to_form": ["Al65–Cl74"], "bonds_free_to_break_or_stay": ["Al65–W51", "Al65–W52", "Al65–W55", "Al65–W56", "Cl74–W49", "Cl74–W52", "Cl74–W64", "C66–W56"]}, "outcome": "One saddle was found on the path. The path's largest rise is from the surface before the step to the products apart.", "values": [{"quantity": "barrier", "definition": "The energy of the saddle less that of the surface before the step.", "eV": {"r²SCAN+rVV10": 0.45, "rev-vdW-DF2": 0.38, "RPBE": 0.35}, "agreement": "The slab's 2 methods with dispersion span 0.07 eV, or 16% of r²SCAN+rVV10's value.", "zero_point_term_to_add_eV": {"r²SCAN+rVV10": -0.01}}, {"quantity": "largest rise", "definition": "Each method's own largest rise from one state to a later one, between the reactants and the products, among the states that it calculated. In r²SCAN+rVV10 it's from the surface before the step to the products apart.", "eV": {"r²SCAN+rVV10": 2.79, "rev-vdW-DF2": 2.4, "RPBE": 1.24}, "agreement": "The slab's 2 methods with dispersion span 0.39 eV, or 14% of r²SCAN+rVV10's value.", "zero_point_term_to_add_eV": {"r²SCAN+rVV10": -0.01}}, {"quantity": "reaction energy", "definition": "The energy of the products apart less that of the surface before the step. It's negative where the step releases energy. The surface after was relaxed from this path's end, and may not be in its lowest form.", "eV": {"r²SCAN+rVV10": 2.79, "rev-vdW-DF2": 2.4, "RPBE": 1.24}, "agreement": "The slab's 2 methods with dispersion agree on the sign, and span 0.39 eV, or 14% of r²SCAN+rVV10's value. RPBE, without dispersion, has the same sign as r²SCAN+rVV10.", "zero_point_term_to_add_eV": {"r²SCAN+rVV10": -0.01}}, {"quantity": "reaction energy before anything leaves", "definition": "The energy of the path's end less that of the surface before the step.", "eV": {"r²SCAN+rVV10": 0.45, "rev-vdW-DF2": 0.38, "RPBE": 0.34}, "agreement": "The slab's 2 methods with dispersion agree on the sign, and span 0.07 eV, or 16% of r²SCAN+rVV10's value. RPBE, without dispersion, has the same sign as r²SCAN+rVV10.", "zero_point_term_to_add_eV": {"r²SCAN+rVV10": 0.0}}, {"quantity": "desorption energy of what leaves", "definition": "The energy of the products apart less that of the path's end. It includes the surface's relaxation afterwards, and no barrier to it was searched for.", "eV": {"r²SCAN+rVV10": 2.34, "rev-vdW-DF2": 2.01, "RPBE": 0.9}, "agreement": "The slab's 2 methods with dispersion agree on the sign, and span 0.33 eV, or 14% of r²SCAN+rVV10's value. RPBE, without dispersion, has the same sign as r²SCAN+rVV10.", "zero_point_term_to_add_eV": {"r²SCAN+rVV10": -0.01}}], "rate_constants": {"about": "log₁₀ of rates in s⁻¹ over one saddle at one site, by harmonic transition-state theory. Each takes its method's energies, and r²SCAN+rVV10's quantum vibrations of the atoms that the zero-point terms cover, with those under 50 cm⁻¹ raised to that. The spread is that of the methods with dispersion. It isn't the whole error, since tunnelling, other paths, anharmonic motion and the other atoms' entropy are left out. None is given where a barrier is too low for the theory, or from a molecule that the method binds by under 3kT. They haven't been checked against measurements, and aren't rates of growth or etching.", "tables": [{"of": "From the surface before the step over the saddle. The products lie above this saddle, so the whole step can be far slower.", "rates": [{"celsius": 100, "log10_per_second": {"r²SCAN+rVV10": 6.2, "rev-vdW-DF2": 7.2, "RPBE": 7.7}, "spread_in_decades": 1.0}, {"celsius": 200, "log10_per_second": {"r²SCAN+rVV10": 7.5, "rev-vdW-DF2": 8.2, "RPBE": 8.6}, "spread_in_decades": 0.7}, {"celsius": 300, "log10_per_second": {"r²SCAN+rVV10": 8.3, "rev-vdW-DF2": 9.0, "RPBE": 9.3}, "spread_in_decades": 0.7}, {"celsius": 400, "log10_per_second": {"r²SCAN+rVV10": 8.9, "rev-vdW-DF2": 9.4, "RPBE": 9.7}, "spread_in_decades": 0.5}]}]}, "notes": ["A separate search over sites and conformers found no product of this equation alone that lies more than 0.05 eV below this path's."], "states": {"about": "All of these are r²SCAN+rVV10's, unless a key names another method. An atom's number is its place in the cell, and a bonded neighbour is any atom within about 1.3 times the sum of the covalent radii, which at a saddle can be a mere contact. Energies count from the surface before the step, with any arriving gas far away. An imaginary wavenumber is from DFT's curvature along a direction that the optimiser's model gave, so its size is a lower limit. Bader's charges are left out where their basins were doubtful, and on a slab with covalent bonds between like atoms, where their signs can mislead. Löwdin's are on another scale, and are too positive by the electrons that their orbitals miss, as their mean shows. Where a molecule has no bound empty level, its LUMO is a state of its box. A d band's centre is taken from 10 eV below the Fermi level to 5 eV above. The dipole is the whole cell's, and is positive where its positive end is on top.", "in_order": [{"state": "the surface before the step", "is": "a minimum", "energy_eV": 0.0, "lengths_Å": {"Al65–Cl74": 3.71, "Al65–W51": 2.66, "Al65–W52": 2.94, "Al65–W55": 3.19, "Al65–W56": 2.66, "Cl74–W49": 2.57, "Cl74–W52": 2.5, "Cl74–W64": 2.56, "C66–W56": 2.51}, "bonded_neighbours_Å": {"W49": "Cl74 2.57, 10 W at 2.70 to 3.19", "W51": "Al65 2.66, 10 W at 2.67 to 3.25", "W52": "Cl74 2.50, 10 W at 2.69 to 3.20, Al65 2.94", "W55": "10 W at 2.67 to 3.22, Al65 3.19", "W56": "C66 2.51, Al65 2.66, 10 W at 2.69 to 3.25", "W64": "Cl74 2.56, 10 W at 2.68 to 3.19", "Al65": "C70 1.96, C66 2.05, W56 2.66, W51 2.66, W52 2.94, W55 3.19", "C66": "H67 1.09, H69 1.10, H68 1.10, Al65 2.05, W56 2.51", "Cl74": "W52 2.50, W64 2.56, W49 2.57"}, "bader_charges_e": {"W49": 0.08, "W51": -0.4, "W52": 0.08, "W55": -0.06, "W56": 0.08, "W64": 0.09, "Al65": 1.85, "C66": -0.77, "Cl74": -0.64}, "loewdin_charges_e": {"W49": 0.15, "W51": 0.14, "W52": 0.21, "W55": 0.17, "W56": 0.23, "W64": 0.15, "Al65": 0.3, "C66": -0.81, "Cl74": -0.15, "mean of all atoms": 0.12}, "work_function_eV": 4.53, "d_band_centres_from_the_fermi_level_eV": {"W49": -0.34, "W51": -0.37, "W52": -0.4, "W55": -0.22, "W56": -0.36, "W64": -0.34}, "dipole_e_Å": 0.34}, {"state": "the path's start", "is": "a minimum", "energy_eV": 0.0, "lengths_Å": {"Al65–Cl74": 3.69, "Al65–W51": 2.66, "Al65–W52": 2.93, "Al65–W55": 3.2, "Al65–W56": 2.66, "Cl74–W49": 2.57, "Cl74–W52": 2.5, "Cl74–W64": 2.56, "C66–W56": 2.51}}, {"state": "the saddle", "is": "a saddle", "energy_eV": 0.45, "lengths_Å": {"Al65–Cl74": 2.44, "Al65–W51": 2.8, "Al65–W52": 2.78, "Al65–W55": 3.59, "Al65–W56": 2.76, "Cl74–W49": 3.16, "Cl74–W52": 2.52, "Cl74–W64": 3.42, "C66–W56": 2.52}, "angles_deg": {"W51–Al65–Cl74": 109, "W52–Al65–Cl74": 57, "W55–Al65–Cl74": 145, "W56–Al65–Cl74": 101, "W49–Cl74–Al65": 118, "W52–Cl74–Al65": 68, "W64–Cl74–Al65": 109}, "imaginary_wavenumber_per_cm": 37, "bonded_neighbours_Å": {"W49": "10 W at 2.68 to 3.18", "W51": "10 W at 2.68 to 3.23, Al65 2.80", "W52": "Cl74 2.52, 10 W at 2.72 to 3.22, Al65 2.78", "W55": "10 W at 2.67 to 3.19", "W56": "C66 2.52, 10 W at 2.74 to 3.23, Al65 2.76", "W64": "10 W at 2.66 to 3.18", "Al65": "C70 1.96, C66 2.02, Cl74 2.44, W56 2.76, W52 2.78, W51 2.80", "C66": "H69 1.09, H67 1.10, H68 1.11, Al65 2.02, W56 2.52", "Cl74": "Al65 2.44, W52 2.52"}, "loewdin_charges_e": {"W49": 0.14, "W51": 0.16, "W52": 0.2, "W55": 0.15, "W56": 0.24, "W64": 0.14, "Al65": 0.44, "C66": -0.82, "Cl74": -0.25, "mean of all atoms": 0.12}, "work_function_eV": 4.63, "dipole_e_Å": 0.28}, {"state": "the path's end", "is": "a minimum", "energy_eV": 0.45, "lengths_Å": {"Al65–Cl74": 2.36, "Al65–W51": 2.79, "Al65–W52": 2.81, "Al65–W55": 3.55, "Al65–W56": 2.76, "Cl74–W49": 3.38, "Cl74–W52": 2.54, "Cl74–W64": 3.49, "C66–W56": 2.52}, "bonded_neighbours_Å": {"W49": "10 W at 2.67 to 3.19", "W51": "10 W at 2.67 to 3.23, Al65 2.79", "W52": "Cl74 2.54, 10 W at 2.73 to 3.22, Al65 2.81", "W55": "10 W at 2.67 to 3.19", "W56": "C66 2.52, 10 W at 2.75 to 3.23, Al65 2.76", "W64": "10 W at 2.66 to 3.19", "Al65": "C70 1.96, C66 2.02, Cl74 2.36, W56 2.76, W51 2.79, W52 2.81", "C66": "H69 1.09, H67 1.10, H68 1.11, Al65 2.02, W56 2.52", "Cl74": "Al65 2.36, W52 2.54"}, "loewdin_charges_e": {"W49": 0.13, "W51": 0.16, "W52": 0.21, "W55": 0.15, "W56": 0.24, "W64": 0.14, "Al65": 0.45, "C66": -0.83, "Cl74": -0.25, "mean of all atoms": 0.12}, "work_function_eV": 4.64, "dipole_e_Å": 0.28}, {"state": "the surface after the step", "is": "a minimum", "bonded_neighbours_Å": {"W49": "10 W at 2.68 to 3.16", "W51": "10 W at 2.68 to 3.16", "W52": "10 W at 2.68 to 3.16", "W55": "10 W at 2.68 to 3.16", "W56": "10 W at 2.68 to 3.16", "W64": "10 W at 2.68 to 3.16"}, "bader_charges_e": {"W49": -0.06, "W51": -0.06, "W52": -0.06, "W55": -0.06, "W56": -0.06, "W64": -0.06}, "loewdin_charges_e": {"W49": 0.12, "W51": 0.12, "W52": 0.12, "W55": 0.12, "W56": 0.12, "W64": 0.12, "mean of all atoms": 0.14}, "work_function_eV": 4.99, "dipole_e_Å": 0.06}, {"state": "the leaving gas", "is": "a molecule of AlC₂H₆Cl", "lengths_Å": {"Al65–Cl74": 2.11}, "bonded_neighbours_Å": {"Al65": "C70 1.94, C66 1.94, Cl74 2.11", "C66": "H68 1.09, H67 1.09, H69 1.09, Al65 1.94", "Cl74": "Al65 2.11"}, "bader_charges_e": {"Al65": 2.36, "C66": -0.77, "Cl74": -0.85}, "loewdin_charges_e": {"Al65": 1.16, "C66": -0.89, "Cl74": -0.33, "mean of all atoms": 0.03}, "homo_lumo_gap_eV": {"r²SCAN+rVV10": 5.82}}]}, "structures": {"about": "Positions in Å of the reacting groups and the atoms that hold them, with the vacuum along +z. The slab is periodic in its plane, so two bonded atoms may be printed a cell apart. The minima and saddles are r²SCAN+rVV10's.", "the path's start": "W49 3.65 5.18 12.68; W51 5.45 -0.04 12.64; W52 4.62 2.53 12.70; W55 8.19 -0.02 12.65; W56 7.31 2.62 12.77; W64 1.81 2.58 12.67; Al65 6.23 1.29 14.81; C66 7.72 2.63 15.24; H67 7.17 3.31 15.90; H68 8.52 3.25 14.80; H69 8.25 1.89 15.85; C70 5.54 0.68 16.54; H71 6.32 0.14 17.09; H72 4.69 0.01 16.42; H73 5.23 1.53 17.15; Cl74 3.27 3.49 14.57", "the saddle": "W49 3.64 5.17 12.65; W51 5.46 -0.02 12.64; W52 4.56 2.57 12.68; W55 8.21 -0.01 12.64; W56 7.32 2.61 12.77; W64 1.80 2.58 12.62; Al65 5.90 1.56 14.90; C66 7.52 2.71 15.28; H67 7.06 3.47 15.92; H68 8.31 3.27 14.74; H69 8.07 1.99 15.90; C70 5.52 0.32 16.36; H71 6.29 -0.45 16.43; H72 4.56 -0.17 16.24; H73 5.50 0.88 17.31; Cl74 4.09 3.20 15.08", "the path's end": "W49 3.65 5.18 12.63; W51 5.46 -0.03 12.63; W52 4.55 2.57 12.71; W55 8.21 -0.01 12.64; W56 7.32 2.60 12.77; W64 1.80 2.58 12.62; Al65 5.94 1.51 14.91; C66 7.55 2.68 15.28; H67 7.07 3.42 15.94; H68 8.31 3.28 14.73; H69 8.14 1.97 15.87; C70 5.70 0.14 16.29; H71 6.53 -0.56 16.30; H72 4.77 -0.42 16.16; H73 5.66 0.64 17.27; Cl74 4.14 3.01 15.18"}, "notes_on_the_results": {"doubts": ["The prepared surface is metastable. In r²SCAN+rVV10 the step before also gave a product 0.31 eV lower, in which a further proton or ligand had moved."]}, "run_times": ["search for the lowest product with the learned potential PET-MAD and D3(BJ), 2 runs (74 atoms): 69 to 258 s each on 16 vCPUs (AMD EPYC, Intel Xeon).", "first guesses at the step's saddles with the learned potential PET-MAD and D3(BJ), 2 runs (74 atoms): 173 to 287 s each on 16 vCPUs (AMD EPYC).", "relaxations with a learned potential, and not DFT, 2 runs (64 to 74 atoms): 4 to 42 s each on one shared H100.", "checks of the proposed structures with the learned potential PET-MAD and D3(BJ), 3 runs (74 atoms): 10 to 125 s each on 8 vCPUs (AMD EPYC, Intel Xeon).", "r²SCAN+rVV10 relaxation in our DFT code, with the learned potential PET-MAD choosing the steps, 9 runs (64 to 74 atoms): 88 to 1,782 s each on 16 vCPUs (AMD EPYC, Intel Xeon).", "r²SCAN+rVV10 single point in our DFT code, with a search for lower electronic states, 12 runs (64 to 74 atoms): 454 to 1,913 s each on 16 vCPUs (AMD EPYC, Intel Xeon).", "r²SCAN+rVV10 relaxation of a molecule in our DFT code, with the learned potential PET-MAD choosing the steps, 3 runs (10 atoms): 19 to 32 s each on 8 vCPUs (AMD EPYC).", "r²SCAN+rVV10 single point of a molecule in our DFT code, with a search for lower electronic states, 3 runs (10 atoms): 20 to 37 s each on 8 vCPUs (AMD EPYC).", "search for the step's paths with the learned potential PET-MAD and D3(BJ) (74 atoms): 545 s on 16 vCPUs (AMD EPYC).", "searches for saddles and their ends with a learned potential, and not DFT, 3 runs (74 atoms): 6 to 226 s each on one shared H100.", "turning groups about their bonds, with no energies: 2 s on 4 vCPUs (AMD EPYC).", "r²SCAN+rVV10 search for saddles and their ends in our DFT code, with the learned potential PET-MAD choosing the steps (74 atoms): 1,802 s on 16 vCPUs (AMD EPYC).", "rev-vdW-DF2 single point of a molecule in our DFT code, with a search for lower electronic states (10 atoms): 29 s on 8 vCPUs (Intel Xeon).", "RPBE single point of a molecule in our DFT code, with a search for lower electronic states (10 atoms): 16 s on 8 vCPUs (Intel Xeon).", "rev-vdW-DF2 single point in our DFT code, with a search for lower electronic states (74 atoms): 339 s on 16 vCPUs (AMD EPYC).", "RPBE single point in our DFT code, with a search for lower electronic states (74 atoms): 1,087 s on 16 vCPUs (Intel Xeon).", "rev-vdW-DF2 single points on 3 structures in our DFT code, with a search for lower electronic states (74 atoms): 1,218 s on 16 vCPUs (Intel Xeon).", "RPBE single points on 3 structures in our DFT code, with a search for lower electronic states (74 atoms): 1,748 s on 16 vCPUs (Intel Xeon).", "r²SCAN+rVV10 force constants by finite differences in our DFT code, 4 runs (64 to 74 atoms): 1,132 to 9,077 s each on 16 vCPUs (AMD EPYC, Intel Xeon).", "r²SCAN+rVV10 force constants by finite differences in our DFT code (10 atoms): 319 s on 8 vCPUs (Intel Xeon)."]}